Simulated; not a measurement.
{"formula": "Hf2MnSi2", "space_group": "P4/mbm", "property": "magnetic ground state among collinear orders", "method": {"name": "r²SCAN", "program": "dft", "known_error": "On metals of V to Ni other than oxides and halides in our tests, it told rightly whether a magnet has a net moment or is an antiferromagnet in 82 of 96, made strong magnets' net moments 14% too large on average, and gave moments to 13 of 22 that have no magnetic order. Its competing phases and elements may have used any of our builds. Put on one zero, their energies agreed within 0.13 meV per atom in nine of ten, but about one magnetic run in fifty ended in another state."}, "notes": ["The moments are spins alone, and a site's is that within a sphere whose radius is about 0.4 of its atom's shortest bond.", "The values with spin–orbit coupling rest on a further run, with no atom moved and the spins started along c. All the others leave it out.", "Moments that are too large can reverse the polarisation's sign, as they do in iron.", "In our tests r²SCAN made most magnetic metals' net moments too large, a few by over half. A weak moment can be several times too large, and even a large one may not be real."], "caution": "Some of these results are doubtful; see the notes after them.", "structure": {"cell": {"a": 6.491, "c": 3.879}, "sites": [["Hf", "4g", 0.1741, 0.6741, 0], ["Mn", "2b", 0, 0, 0.5], ["Si", "4h", 0.3706, 0.8706, 0.5]], "relaxed_in": "r²SCAN", "starting_structure": "a calculated one from the Alexandria database"}, "values": {"magnetic_order": "ferromagnetic", "kind_of_order_is_decided_in_this_method": true, "net_moment_μB_per_formula_unit": 2.61, "magnetisation_T": 0.37, "site_moments_μB": {"Hf": -0.13, "Mn": 3.17}, "spin_polarisation_at_fermi_level_percent": -27, "with_spin_orbit": {"sizes_of_spin_moments_μB": {"Mn": 3.17}, "net_spin_moment_μB_per_formula_unit": 2.6}, "without_it_on_the_same_k_points": {"sizes_of_spin_moments_μB": {"Mn": 3.16}, "net_spin_moment_μB_per_formula_unit": 2.59}, "list_of_orders": [{"order": "parallel spins", "energy_meV_per_magnetic_atom": 0}, {"order": "spins opposed in none of the Mn–Mn pairs at 3.88 Å, 1/4 at 4.59 Å and half at 6.49 Å", "energy_meV_per_magnetic_atom": 43}, {"order": "spins opposed in none of the Mn–Mn pairs at 3.88 Å, half at 4.59 Å and half at 6.49 Å", "energy_meV_per_magnetic_atom": 43}, {"order": "spins opposed in none of the Mn–Mn pairs at 3.88 Å, all at 4.59 Å and none at 6.49 Å", "energy_meV_per_magnetic_atom": 63}, {"order": "spins opposed in all of the Mn–Mn pairs at 3.88 Å, half at 4.59 Å and all at 6.49 Å", "energy_meV_per_magnetic_atom": 135}]}, "ground_state": {"method": "r²SCAN", "program": "dft", "energy_above_hull_meV_per_atom": 53}, "notes_on_the_results": {"notes": ["By their coarse meshes of k-points, the list's energies can be several meV off.", "The polarisation is averaged over about 0.1 eV, and is negative since it favours the minority spin.", "Another structure of this formula, one from OQMD in space group C2/m, lies 12 meV per atom below the crystal.", "This is the lowest state found from nine collinear starts. The list's distances and energies, per Mn, are from rougher runs with fewer k-points, on the structure relaxed from parallel spins. With the two compared states relaxed and with the full k-points, the best other state of short period (spins opposed in none of the pairs at 3.88 Å, half at 4.59 Å and all at 6.49 Å) lies 62 meV per Mn higher. An order that turns over less often, as with two layers up and two down, or unevenly, as with one spin in four, lies closer to parallel spins, at +43 meV per Mn in the rougher runs, but isn't counted as the best other state. The list leaves out further states, from +64 up."]}}